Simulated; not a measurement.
{"formula": "Sn3O4", "space_group": "P4_2/mbc", "property": "electric field gradients and quadrupole couplings", "method": {"name": "r²SCAN", "program": "dft", "known_error": "In our tests on 74 crystals, 83 quadrupole couplings of various elements lay typically 10% from the measured ones, and within 25% four times in five, though small ones can be far off."}, "notes": ["The gradients are for atoms at rest. Vzz is the tensor's principal value of largest size. A coupling is the size of eQVzz/h, for the isotope's tabulated quadrupole moment Q (Stone, IAEA, INDC(NDS)-0833, 2021). A site's number counts its element's sites in the structure's order.", "Spin–orbit coupling is left out, which can move the gradients at and beside Sn. In our tests it moved some heavy elements' by next to nothing, and Bi's in Bi₂Se₃ by over half.", "The remaining notes are on the crystal's structure and ground state.", "The gap in r²SCAN is typically 20 to 30% too narrow, by our tests."], "values": {"sites": {"Sn1": {"Vzz_1e21_V_per_m2": 4.87, "asymmetry": 0.08}, "Sn2": {"Vzz_1e21_V_per_m2": -21.6, "asymmetry": 0.32}, "O1": {"Vzz_1e21_V_per_m2": -8.13, "asymmetry": 0.14, "Vzz_axis": "at 90° to its shortest bond (to Sn)", "isotope": "17O", "quadrupole_coupling_size_MHz": 5.03, "highest_NQR_line_MHz": 1.5}, "O2": {"Vzz_1e21_V_per_m2": -6.29, "asymmetry": 0.13, "Vzz_axis": "at right angles to c", "isotope": "17O", "quadrupole_coupling_size_MHz": 3.89, "highest_NQR_line_MHz": 1.16}}}, "structure": {"cell": {"a": 8.678, "c": 6.222}, "sites": [["Sn", "4d", 0, 0.5, 0.25], ["Sn", "8h", 0.1482, 0.1657, 0], ["O", "8g", 0.3314, 0.8314, 0.25], ["O", "8h", 0.1002, 0.6246, 0]], "relaxed_in": "r²SCAN", "starting_structure": "a guess, made by putting other elements into another crystal's structure, and relaxing or resizing it with learned potentials"}, "ground_state": {"method": "r²SCAN", "program": "dft", "energy_above_hull_meV_per_atom": 38, "magnetic_order": "none"}, "notes_on_the_results": {"notes": ["By Löwdin's projections, O1's p orbital along the axis of Vzz holds 1.85 electrons, and the two across it 1.60 each on average; O2's p orbital along the axis of Vzz holds 1.79 electrons, and the two across it 1.63 each on average. These counts move charge from anions to cations, so they compare only between sites with like neighbours, and to about 0.03 electron. In our tests such counts followed large changes of a gradient, but not always those of about 10%."]}, "run_times": {"this_property": ["r²SCAN single point with electric field gradients (28 atoms, 72 k-points): 16 s on 4 vCPUs (AMD EPYC).", "r²SCAN single point (28 atoms, 72 k-points): 30 s on 4 vCPUs (AMD EPYC).", "Together these used 3.1 vCPU-minutes."]}}